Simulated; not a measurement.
{"title": "A matched pair for the selective deposition of HfO₂: HfCl₄, with no inhibitor, on Cu(111) and on fluorinated HfO₂", "precursor": "HfCl₄ [hafnium tetrachloride]", "series": ["Selective deposition: each precursor, with no inhibitor, on two surfaces. The first is bare Cu(111), and the second is amorphous HfO₂ with 6.7 F per nm²", "Selective deposition: HfCl₄ [hafnium tetrachloride], with no inhibitor, on two surfaces. The first is bare Cu(111), and the second is each member in turn"], "method": "Plane-wave PAW DFT, on periodic slabs. Learned potentials quenched any glass and proposed the poses and paths, and r²SCAN+rVV10 refined the lowest, so it gives the structures, bond lengths and charges. The other functionals' energies are single points on those structures, with hybrids only where the slab has a gap. A lower pose or path may exist, and only a few sorts of first reaction were searched.", "known_errors": "Such calculations failed our test of whether they predict a measured selectivity. A kinetic rule, which we fixed beforehand, turned their energies into a call of growth on one surface, on the other, or with no selectivity. It was right for 22 of 50 published cases (44%), where always saying “no selectivity” is right for 25. Of the 25 selective cases it got 6 and had 3 backwards, and it called 9 of the other 25 selective. Where all the functionals agreed it was right for 19 of 38. On 24 further cases it got 11, as does that same guess. This tests the slabs, the energies and that rule together, and says nothing of any one energy's accuracy. The simpler comparisons of rates that are given here weren't tested themselves, and neither they nor the methods' agreement should be read as a forecast of whether or where a film grows. Each surface is one small, ideal patch, which is taken to stay as it is. A rate is that of the most reactive site that was found, however scarce, so a face with few such sites can seem as reactive as one with many. Steps, grain boundaries, dirt, later reactions, the precursor's decomposition in the gas and the growth of nuclei are left out, so a ratio of first steps' rates isn't a film's selectivity. This method's transition states missed our check against measurements: r²SCAN+rVV10 put 18 of 19, mostly of small molecules on silicon and metals, lower against the gas than experiments do, and was off by 0.38 eV on average (76% of their mean size, or 3.7 decades in a rate at 250 °C), and rev-vdW-DF2 by 0.30 eV (59%). A second check judged r²SCAN+rVV10's mean errors by pass marks that we fixed beforehand. Its measurements are mostly of small molecules, and its desorptions mostly of weakly bound ones, near 200 K. The 55 free-energy barriers to desorption from metals were 22% off, mostly too high, which passes, but is no better than guessing one value for all (rev-vdW-DF2 was 30% off, mostly too low, and misses). Without Au and Ag r²SCAN+rVV10's error is 32%, which would miss. The 31 on bare oxides and graphite were 18% off, which passes (rev-vdW-DF2 was 29% off, and misses). The 20 prefactors of desorption were 1.5 decades off, mostly too high, which only just passes, but is no better than guessing one value for all. The 16 free-energy barriers to a first reaction on metals were 26% off, mostly too low, which misses (rev-vdW-DF2 was 26% off, mostly too low, and misses). The 14 free-energy barriers to a layer's decomposition on metals were 51% off, mostly too high, which misses, and is no better than guessing one value for all (rev-vdW-DF2 was 50% off, and misses). The worst was four times too high, in a perfect layer that left its fragments no free site, and 3 more layers gave no value. The 10 chances that a precursor reacts at a collision were 4.2 decades off, too high in 8, which misses, and is no better than guessing one value for all (rev-vdW-DF2 was 4.0 decades off, too high in 8, and misses). About half of those references are our estimates from the dose that saturates a face, whereas the calculation is for its best site. The 12 chances that H₂ or CH₄ reacts at a collision with a metal were 1.6 decades off, too high in 12, which passes (rev-vdW-DF2 was 1.0 decades off, too high in 10, and passes). The 43 full layers' densities were 27% off, which misses. On metals the outcome was right for 42 of 43 molecules that react on heating, and 18 of 27 that leave whole, which misses. Another 5 of its slowest cases hadn't ended. No rate was checked for a precursor of Mo, Ru or Hf, on a native oxide, or for any precursor on a layer. The fluorinated HfO₂ slab isn't in its lowest form. The values here count from the slab as it was prepared, unless they say otherwise.", "definitions": "Energies are electronic ones, in eV, with no zero-point term. A binding energy, a top and a reaction energy count from the surface and the molecule apart, and are negative where they lie lower. A reaction's top is its highest saddle, or what stands in for one, and its products may lie higher still. Its barrier is that top above the whole molecule's bound state, as it's given. No barrier was searched between that state and the gas or a path's start, so the desorption barrier is taken as the binding's size. A reaction's values are those of the site where its path was followed, and its product may lie lower at another. A table of the fastest reaction's rates takes each method's own fastest at each temperature. A star marks what is bound to the surface, and ·H a molecule or ligand that has taken up a hydrogen.", "rates": {"about": "Rates are by transition-state theory, from each named method's energies on r²SCAN+rVV10's structures, with a value for each temperature. The spread is the range of the methods' logarithms. rev-vdW-DF2 and optB88-vdW are close kin, so their agreement shows little. Gases are ideal, with their translation, rigid rotation, symmetry number and spin. Calculated vibrations are r²SCAN+rVV10's harmonic ones, of the whole molecule and of the surface's light atoms that it engages. A small imaginary one counts as real, and any under 50 cm⁻¹ is raised to that. Estimated vibrations come from a rule of ours, which turns a gas's rigid motions into soft vibrations and is fitted to calculated ones, so their prefactors are only typical ones. On 919 calculated states, most of them outside that fit, it misses the free energy's thermal part by 12% on average (about 13-fold in a rate at 280 °C), and by far more with bulky ligands, so it's shifted to match a like calculated state where there is one. Every site is taken to cover 0.2 nm², to match the calculated one, to ignore its neighbours and to trap each molecule that strikes it while it's empty. Desorption follows from that by detailed balance. “At once” marks a constant over kT/h, about 10¹³ s⁻¹, where this theory fails and no spread is given. A reaction's rate is how fast an unreacted site is converted for good, if that were its only reaction. A product can fall back until its by-product leaves, or until a further step uses it up, which is assumed to take a second. Only the time that a site spends unreacted is counted, so a rate can exceed that step's. The rate includes the wait for a molecule, so it can't exceed the collisions, and methods that all reach that limit may still differ on the barrier. Tunnelling, other conformers and a weakly bound molecule's free gliding are left out, so the spread isn't the whole error. These are single steps on an ideal face, and not rates of growth.", "celsius": [150, 250, 350], "pressures_Pa": {"precursor": 10}}, "surfaces": {"Cu(111)": {"is": "bare Cu(111)", "work_function_eV": {"r²SCAN+rVV10": 4.93}}, "fluorinated HfO₂": {"is": "amorphous HfO₂ with 6.7 F per nm²", "note": "This is one patch of 1.2 nm² of one glass, whose sites differ from each other and from other patches'.", "slab's_band_edges_from_the_vacuum_eV": {"r²SCAN+rVV10": {"highest_filled": -7.09, "lowest_empty": -2.74}, "HSE06-D3(BJ)": {"highest_filled": -7.78, "lowest_empty": -2.34}}}}, "precursor_on_the_clean_surfaces": {"Cu(111)": {"cell": "0.88 nm², 64 atoms before the gas, 4×4 k-points and 510 eV", "whole_molecule": {"held_by": "4 bonds between its Hf and the face's Cu and 3 bonds between its Cl and the face's Cu", "shortest_distances_Å": {"its Hf to the face's Cu": 2.51, "its Cl to the face's Cu": 2.43}, "its_most_stretched_bond": "Hf–Cl, by 8%", "bader_charge_of_the_bound_molecule_e": -0.3, "binding_energy_eV": {"r²SCAN+rVV10": -1.24, "rev-vdW-DF2": -0.72, "optB88-vdW": -0.78, "spread": "0.52 eV (42%)"}, "vibrations": "calculated", "desorption": {"log10_prefactor_per_second_at_250_C": 16.5, "log10_rate_constant_per_second": {"r²SCAN+rVV10": [3.0, 5.6, 7.4], "rev-vdW-DF2": [9.2, 10.6, 11.6], "optB88-vdW": [8.5, 10.1, 11.1], "spread": [6.2, 5.0, 4.2]}}}, "fastest_reaction_by_r²SCAN+rVV10_at_250_C": {"equation": "HfCl₄ → HfCl₃* + Cl*", "doubts": ["Some of these results are doubtful; see the notes after them."], "sort": "scission of its Hf–Cl bond", "lengths_at_its_top_Å": {"Hf–Cl, parting": 2.95}, "bader_charge_of_the_gas's_atoms_at_its_end_e": -0.21, "barrier_eV": {"r²SCAN+rVV10": 0.13, "rev-vdW-DF2": 0.08, "optB88-vdW": 0.08, "spread": "0.05 eV (38%)"}, "reaction_energy_eV": {"r²SCAN+rVV10": -1.19, "rev-vdW-DF2": -0.71, "optB88-vdW": -0.77, "spread": "0.48 eV (40%)"}, "vibrations": "calculated", "log10_prefactor_per_second_at_250_C": 12.8, "notes_on_the_results": {"doubts": ["By r²SCAN+rVV10 at 250 °C its product mostly falls back, so its rate rests on the assumed further step, and would be higher if that is quicker, as when its parts move apart on the metal or one of them desorbs."]}}, "log10_rate_of_the_fastest_reaction_per_site_per_second": {"r²SCAN+rVV10": [0.0, -1.4, -3.1], "rev-vdW-DF2": [-4.6, -6.1, -7.0], "optB88-vdW": [-3.9, -5.5, -6.5], "spread": [4.6, 4.7, 3.9]}}, "fluorinated HfO₂": {"cell": "1.19 nm², 97 atoms before the gas, 1×1 k-points and 570 eV", "doubts": ["Some of these results are doubtful; see the notes after them."], "whole_molecule": {"held_by": "2 bonds between its Hf and the face's F and 4 bonds between its Cl and the face's Hf", "shortest_distances_Å": {"its Hf to the face's F": 2.05, "its Cl to the face's Hf": 2.77}, "its_most_stretched_bond": "Hf–Cl, by 11%", "bader_charge_of_the_bound_molecule_e": 0.03, "binding_energy_eV": {"r²SCAN+rVV10": -2.31, "rev-vdW-DF2": -1.75, "optB88-vdW": -2.01, "HSE06-D3(BJ)": -2.36, "ωB97M-V": -2.4, "spread": "0.65 eV (28%)"}, "vibrations": "calculated", "desorption": {"log10_prefactor_per_second_at_250_C": 17.5, "log10_rate_constant_per_second": {"r²SCAN+rVV10": [-8.6, -3.6, -0.2], "rev-vdW-DF2": [-1.9, 1.8, 4.3], "optB88-vdW": [-5.0, -0.7, 2.2], "HSE06-D3(BJ)": [-9.2, -4.1, -0.6], "ωB97M-V": [-9.7, -4.5, -1.0], "spread": [7.8, 6.3, 5.3]}}}, "fastest_reaction_by_r²SCAN+rVV10_at_250_C": {"equation": "HfCl₄ → HfCl₃* + Cl*", "doubts": ["Some of these results are doubtful; see the notes after them."], "sort": "scission of its Hf–Cl bond", "lengths_at_its_top_Å": {"Hf–Cl, parting": 2.63, "Hf–F, forming": 2.1, "Cl–Hf, forming": 2.73}, "bader_charge_of_the_gas's_atoms_at_its_end_e": 0.11, "barrier_eV": {"r²SCAN+rVV10": 0.88, "rev-vdW-DF2": 0.84, "optB88-vdW": 0.84, "HSE06-D3(BJ)": 0.87, "ωB97M-V": 0.89, "spread": "0.05 eV (6%)"}, "reaction_energy_eV": {"r²SCAN+rVV10": -1.98, "rev-vdW-DF2": -1.43, "optB88-vdW": -1.71, "HSE06-D3(BJ)": -2.06, "ωB97M-V": -2.05, "spread": "0.63 eV (32%)"}, "vibrations": "calculated and estimated", "log10_prefactor_per_second_at_250_C": 12.7, "notes_on_the_results": {"doubts": ["By r²SCAN+rVV10 at 250 °C its product mostly falls back, so its rate rests on the assumed further step, and would be higher if that is quicker.", "Its top has no imaginary vibration among the atoms that were moved, so it's very flat, or needs more of the face to move.", "Its saddle is very loose, or another motion's.", "A path with a saddle 0.15 eV lower was passed over, for its poorer product or its other stages."]}}, "log10_rate_of_the_fastest_reaction_per_site_per_second": {"r²SCAN+rVV10": [-4.0, -3.3, 0.0], "rev-vdW-DF2": [-1.9, 1.9, 3.7], "optB88-vdW": [-3.6, -0.5, 2.5], "HSE06-D3(BJ)": [-3.7, -3.0, -0.1], "ωB97M-V": [-4.3, -3.5, -0.6], "spread": [2.4, 5.4, 4.3]}, "other_reactions": [{"equation": "F* + HfCl₄ → Cl* + HfFCl₃", "doubts": ["Some of these results are doubtful; see the notes after them."], "r²SCAN+rVV10": {"reaction_energy_with_the_by_product_in_the_gas_eV": 0.05}, "notes_on_the_results": {"doubts": ["Its saddle is very loose, or another motion's."]}}], "notes_on_the_results": {"doubts": ["The face has rearranged under the bound molecule, in that 1 of its Hf–F bonds parted. The binding includes that, and no barrier to it was searched for."]}}}, "comparison": {"about": "These are calculated steps on ideal slabs, and no forecast of whether or where a film grows, even where the methods agree. A rule that we built on such steps called 22 of 50 published cases of selective deposition rightly (44%), where always saying “no selectivity” gets 25. What follows comes from the same states as the rates above. The precursor's uptake is how often an empty site gains it for at least a second. Where the bound molecule stays that long, every collision is assumed to count, less any that a calculated saddle before that state turns back. Otherwise it's the collisions times the chance of its likeliest reaction that leaves its central atom there. It has a range where a product can fall back or carry that atom off, or where the whole molecule, if it ignored its neighbours, would fill most sites but leaves within a second, as the further step that uses that state up takes a second or no time. Where r²SCAN+rVV10 has a by-product leave within that second, its calculated exit is the further step, and gives no range.", "log10_of_the_precursor's_uptake_on_Cu(111)_over_that_on_fluorinated HfO₂": {"r²SCAN+rVV10": ["-3.0 to 0.0", "-5.5 to 0.0", "-7.2 to 0.0"], "rev-vdW-DF2": ["-8.8 to 0.0", "-10.2 to 5.0", "-11.1 to 6.9"], "optB88-vdW": ["-8.1 to 0.0", "-9.6 to 0.0", "-10.6 to 4.7"], "spread": [5.8, 5.0, 6.9]}, "at_250_C": "By r²SCAN+rVV10, on Cu(111) the precursor is taken up by reacting (HfCl₄ → HfCl₃* + Cl*), at about 10^-1 s⁻¹, or at about 10^4 s⁻¹ if that product, which can fall back, is used up at once. On fluorinated HfO₂ the precursor binds by 2.3 eV and stays, and is assumed to be taken up at every collision, which is an upper limit, as any barrier on its way in is left out. On fluorinated HfO₂ the face has to rearrange to reach its bound state. On fluorinated HfO₂ the precursor also reacts and leaves again (F* + HfCl₄ → Cl* + HfFCl₃), at about 10^-3 s⁻¹, which doesn't deposit its central atom but changes the face. Its calculated uptake is left undecided between the two by all 3 methods."}, "run_times": {"about": "Measured hours of all the calculations that this pair draws on, most of which other records share. A card is a GPU.", "programs": ["dft", "dft", "PET-MAD-S 1.6.0", "simple-dftd3 1.7"], "r²SCAN+rVV10": {"core_hours": 143.24}, "rev-vdW-DF2": {"core_hours": 14.94}, "optB88-vdW": {"core_hours": 14.22}, "HSE06-D3(BJ)": {"core_hours": 48.63}, "ωB97M-V": {"core_hours": 215.38}, "searches, and other runs": {"core_hours": 68.96, "card_hours": 0.06}}}